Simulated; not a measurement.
{"formula": "BaSr10Ca2", "space_group": "Fmmm", "property": "magnetic moments under pressure", "method": {"name": "r²SCAN, from cells of slightly less and more volume with the shape and atoms relaxed, at 0 K", "program": "dft", "known_error": "In our tests of r²SCAN on three strongly magnetic metals, the net moment's fall with pressure was within 12% of the measured one in two of them, but three times too small in YFe₂, and in 29 crystals whose d ln m/d ln V was 1 or more, another meta-GGA found no magnetic order in half, and typically differed by a factor of two in the rest."}, "caution": "Some of these results are doubtful; see the notes after them.", "values": {"log_moment_slope_with_log_volume": null, "hydrostatic_bulk_modulus_GPa": null}, "structure": {"cell": {"a": 7.755, "b": 19.713, "c": 19.748}, "sites": [["Ba", "4a", 0, 0, 0], ["Sr", "8e", 0.25, 0.25, 0], ["Sr", "16m", 0, 0.1047, 0.3917], ["Sr", "16m", 0, 0.1746, 0.1797], ["Ca", "8d", 0.25, 0, 0.25]], "relaxed_in": "r²SCAN", "starting_structure": "a calculated one from the Alexandria database"}, "ground_state": {"method": "r²SCAN", "program": "dft", "energy_above_hull_meV_per_atom": 62, "magnetic_order": "antiferromagnetic"}, "notes_on_the_results": {"notes": ["Under pressure no slope is given, since this state's structure is not its own minimum.", "Its elastic constants didn't settle whether the structure is mechanically stable, and these results are for it with its symmetry kept.", "The remaining notes are on the crystal's structure and ground state.", "DFT often gives a metal weak moments that the real one lacks, so this one's may not be real.", "Relaxing the crystal in its magnetic order failed or led to another order, so its structure is not its own minimum."]}}